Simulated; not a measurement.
{"formula": "Nb2Ru3Ge2", "space_group": "R3m", "property": "surface energy and band edges", "of": {"face": "(1 0 -1 1)", "terminations": ["Ge, with Ru at 0.48 Å, Nb at 0.92 Å, Ru at 1.40 Å, Ge at 1.87 Å and Ru at 2.32 Å beneath it as cut", "Nb, with Ru at 0.47 Å, Ge at 0.92 Å, Ru at 1.39 Å, Nb at 1.87 Å and Ru at 2.31 Å beneath it as cut"]}, "method": {"name": "r²SCAN on a slab, with HSE06 for the band edges that are marked so", "program": "dft", "known_error": "In our tests on ten faces, ionisation energies were on average 0.4 eV off in HSE06 and 0.8 in r²SCAN, and up to 1.1 and 1.7 too low (MgO), and seven faces' affinities 0.3 and 0.4 eV off on average, and up to 0.9 and 1.2; the surface energy is untested."}, "notes": ["The band edges given are the crystal's own.", "The surface stress is rough: in our test on one face of a metal, it went from 0.8 to 1.9 N/m with the mesh and the thickness.", "The slab's two sides differ, so its energy and stress are their means, and any pair of numbers is in the order of the terminations.", "The slab is bare and stoichiometric. A learned potential (PET-OMat) chose its cut and starting positions, from which r²SCAN relaxed it, with its middle held. A reconstruction may have been missed.", "The remaining notes are on the crystal's structure and ground state.", "In an intermetallic compound, boride, carbide or silicide of a transition metal, the gap in r²SCAN can be too wide as well as too narrow."], "caution": "Some of these results are doubtful; see the notes after them.", "structure": {"cell": {"a": 4.29, "c": 20.887}, "sites": [["Nb", "3a", 0, 0, 0], ["Nb", "3a", 0, 0, 0.4899], ["Ru", "3a", 0, 0, 0.1223], ["Ru", "3a", 0, 0, 0.6185], ["Ru", "3a", 0, 0, 0.8713], ["Ge", "3a", 0, 0, 0.2527], ["Ge", "3a", 0, 0, 0.7411]], "relaxed_in": "r²SCAN", "starting_structure": "a calculated one from the Open Quantum Materials Database", "slab": {"atoms": 42, "thickness_A": 21.9, "surface_cell": {"a": 4.29, "b": 7.39, "gamma": 106.9}}}, "values": {"mean_surface_energy_J_per_m2": 2.39, "ionisation_energy_eV": [4.47, 3.45], "electron_affinity_eV": [4.2, 3.17], "ionisation_energy_hse06_eV": [4.61, 3.57], "electron_affinity_hse06_eV": [3.91, 2.87], "work_function_eV": [4.32, 3.29], "mean_tensile_surface_stress_averaged_over_directions_N_per_m": 1.9, "outer_atoms_move_out_from_slab_middle_A": [{"Ge": -0.13}, {"Nb": -0.05}]}, "ground_state": {"method": "r²SCAN", "program": "dft", "energy_above_hull_meV_per_atom": 0, "magnetic_order": "none"}, "notes_on_the_results": {"notes": ["The slab has no gap, because its faces have states of their own or charge passes between them. Moments or a larger reconstruction could open a gap and lower the energy.", "The band edges in HSE06 rest on its gap for the crystal, of 0.70 eV. In our tests on eight semiconductors of Ru or Ir, HSE06's gaps were 0.3 eV wider than measured on average, and r²SCAN's were the nearer in six.", "HSE06 was run on a mesh that is coarse for a slab with no gap, so its band edges are less sure.", "The cut breaks 13.2 Nb–Ru (2.58 to 2.67 Å), 13.2 Ru–Ge (2.57 to 2.67 Å) and 9.9 Nb–Ge (2.92 to 3.01 Å) bonds per nm², besides 6.6 Ru–Ru (2.99 to 3.02 Å) contacts, for the two new faces together.", "Another cut of this face gives 2.4 J/m², as the mean of its two sides."]}, "run_times": {"this_property": ["The learned potential PET-OMat, first guess at the structure, which DFT may not use (7 atoms): 9 s on 4 vCPUs (Intel Xeon).", "The learned potential PET-OMat, screening and relaxations of candidate slabs, 5 runs (at most 128 atoms): from 35 s (1 face) to 3.9 min (14 faces) on 16 vCPUs, summing to 7.0 min.", "r²SCAN single point, 14 runs: from 15 s (7 atoms, 245 k-points) to 5.0 min (7 atoms, 1,872 k-points) on 4 vCPUs, summing to 19 min.", "r²SCAN single point, 33 runs: from 12 s (14 atoms, 192 k-points) to 6.7 min (84 atoms, 56 k-points, cell with vacuum) on 16 vCPUs, summing to 60 min.", "r²SCAN relaxation in a fixed cell, 15 runs (cell with vacuum): from 34 s (28 atoms, 18 k-points, 7 steps) to 4.9 min (84 atoms, 25 k-points, 7 steps) on 16 vCPUs, summing to 28 min.", "HSE06 single point with band energies (7 atoms, 196 k-points, bands at 4 k-points): 24 s on 16 vCPUs (AMD EPYC).", "r²SCAN single point with band energies (7 atoms, 196 k-points, bands at 1 k-point): 9 s on 4 vCPUs (AMD EPYC).", "HSE06 single point, 5 runs (cell with vacuum): from 2.2 min (28 atoms, 15 k-points) to 8.1 min (56 atoms, 9 k-points) on 16 vCPUs (AMD EPYC), summing to 21 min.", "Together these used 32 vCPU-hours.", "These runs were for 8 cuts of its faces together."]}}